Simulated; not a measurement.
{"formula": "GeP2S6", "space_group": "R3", "property": "electronic permittivity and Born charges", "method": {"name": "HSE06 perturbation theory, with the ions held, on the structure from r²SCAN+rVV10", "program": "dft", "known_error": "In our tests of HSE06 on 19 crystals without moments, the electronic permittivity was typically 2% from the measured one, and at worst 35% too low."}, "notes": ["The indices and the reflectance, at normal incidence, hold well below the gap and above the vibrations, and the polarisability is by Clausius and Mossotti's relation. A single permittivity is a mean over directions, and the single index and the reflectance follow from the mean electronic permittivity. The principal indices are listed lowest first, and the birefringence is their spread.", "Tensors have x along a and y in the plane of a and b, and a Born tensor is that of the atom at its site's listed position, with a row for each direction of the field. An element's sites are numbered in the structure's order.", "The structure's stability wasn't tested in HSE06.", "The remaining notes are on the crystal's structure and ground state.", "The gap in r²SCAN+rVV10 is typically 20 to 30% too narrow, by our tests."], "caution": "Some of these results are doubtful; see the notes after them.", "values": {"electronic_permittivity": 6.48, "refractive_index": 2.55, "principal_refractive_indices": [2.173, 2.712, 2.712], "birefringence": 0.539, "reflectance_below_the_gap": 0.19, "electronic_polarisability_Å3_per_formula_unit": 29.5, "electronic_permittivity_tensor": [[7.35, 0, 0], [0, 7.35, 0], [0, 0, 4.72]], "born_charges_e": [{"site": "Ge", "mean": 4.05, "tensor": [[4.73, 0.01, 0], [-0.01, 4.73, 0], [0, 0, 2.69]]}, {"site": "P1", "mean": 2.18, "tensor": [[2.94, 1.03, 0], [-1.03, 2.94, 0], [0, 0, 0.67]]}, {"site": "P2", "mean": 2.15, "tensor": [[2.92, -1.05, 0], [1.05, 2.92, 0], [0, 0, 0.62]]}, {"site": "S1", "mean": -1.41, "tensor": [[-2.23, -0.37, 0.1], [-0.48, -1.31, 0.28], [0.11, 0.18, -0.69]]}, {"site": "S2", "mean": -1.38, "tensor": [[-1.88, -0.64, -0.3], [-0.54, -1.65, 0.09], [-0.2, 0.04, -0.63]]}]}, "structure": {"cell": {"a": 5.881, "c": 19.144}, "sites": [["Ge", "3a", 0, 0, 0], ["P", "3a", 0, 0, 0.2755], ["P", "3a", 0, 0, 0.39], ["S", "9b", 0.0113, 0.3548, 0.7497], ["S", "9b", 0.0129, 0.6565, 0.5833]], "relaxed_in": "r²SCAN+rVV10", "starting_structure": "a calculated one from the Alexandria database"}, "ground_state": {"method": "r²SCAN+rVV10", "program": "dft", "energy_above_hull_meV_per_atom": 14, "magnetic_order": "none"}, "notes_on_the_results": {"notes": ["Where the gap without exact exchange is narrow or closed, as it is here, HSE06's electronic permittivity can be far off."]}, "run_times": {"this_property": ["HSE06 single point (9 atoms, 50 k-points): 10 s on 16 vCPUs (AMD EPYC).", "HSE06 DFPT permittivity and Born charges with their ground state (9 atoms, 50 k-points, further k-points of its own for the field's response): 43 s on 16 vCPUs (AMD EPYC).", "Together these used 14 vCPU-minutes."]}}